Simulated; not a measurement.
{"formula": "Zr2B3", "space_group": "Cmcm", "property": "relaxed structure and formation energy", "method": {"name": "r²SCAN", "program": "dft", "known_error": "On alloys and other crystals with few anions or none in our tests, it missed measured formation enthalpies by 0.05 eV per atom and volumes by 1.5% on average. Its competing phases and elements may have used one too. Put on one zero, their energies agreed within 0.13 meV per atom in nine of ten, but about one magnetic run in fifty ended in another state."}, "notes": ["A learned potential took the relaxation's first steps, and DFT finished it. No distortion of lower symmetry was looked for, except any that an order of spins or orbitals brings, so the crystal may be unstable against one.", "The hull is built from a list of measured and predicted phases of these elements, in the same method. Most of those were relaxed by a learned potential and then loosely by DFT, which in a few left the potential's cell as it was.", "In our tests the cohesive energies of 22 transition metals missed by 0.4 eV per atom on average, and a compound carries its elements' errors in proportion.", "The states at the Fermi level are averaged over about 0.1 eV.", "A label such as Zr1 counts that element's sites, in the structure's order.", "Our list of phases has no other structure of this formula, so none was compared."], "structure": {"cell": {"a": 3.541, "b": 20.433, "c": 3.198}, "sites": [["Zr", "4c", 0, 0.0674, 0.25], ["Zr", "4c", 0, 0.7982, 0.25], ["B", "4c", 0, 0.3873, 0.25], ["B", "4c", 0, 0.4776, 0.25], ["B", "4c", 0, 0.6581, 0.25]], "relaxed_in": "r²SCAN", "before_relaxation": {"source": "a calculated one, made by putting other elements into a structure from the Materials Project or the Crystallography Open Database and relaxing it with the learned potential PET-OMat", "space_group": "Cmcm", "cell": {"a": 3.539, "b": 20.459, "c": 3.202}, "sites": [["Zr", "4c", 0, 0.067, 0.25], ["Zr", "4c", 0, 0.7998, 0.25], ["B", "4c", 0, 0.3874, 0.25], ["B", "4c", 0, 0.4777, 0.25], ["B", "4c", 0, 0.6581, 0.25]]}}, "values": {"formation_energy_eV_per_atom": -0.929, "energy_above_hull_meV_per_atom": 28, "cohesive_energy_eV_per_atom": 6.92, "band_gap_eV": 0.0, "states_at_fermi_level_per_eV_per_atom": 0.34, "unenhanced_sommerfeld_coefficient_mJ_per_K2_per_mol_of_atoms": 0.81, "density_g_per_cm3": 6.17, "volume_Å3_per_atom": 11.57, "magnetic_order": "none", "dimensions_of_bonding": 3, "is_polar": false, "nearest_neighbours_Å": {"B–B": 1.84, "Zr–B": 2.54}, "neighbours": {"Zr1": "12 B (2 at 2.55 and 10 at 2.56 Å) and 8 Zr at 3.18 to 3.54 Å", "Zr2": "7 B (2 at 2.54, 4 at 2.55 and 1 at 2.86 Å) and 10 Zr at 3.09 to 3.54 Å", "B1": "3 B (1 at 1.84 and 2 at 1.85 Å) and 6 Zr (2 at 2.54 and 4 at 2.56 Å)", "B2": "3 B at 1.84 Å and 6 Zr (2 at 2.55 and 4 at 2.56 Å)", "B3": "2 B at 1.85 Å (120° apart) and 7 Zr (4 at 2.55, 2 at 2.56 and 1 at 2.86 Å)"}, "lowest_mixture_of_other_formulas": [{"formula": "ZrB2", "space_group": "P6/mmm", "share_of_atoms": 0.9, "formation_energy_eV_per_atom": -1.063, "structure_is_from": "the Materials Project"}, {"formula": "Zr", "share_of_atoms": 0.1}], "energy_above_that_mixture_meV_per_atom": 28}, "notes_on_the_results": {"notes": ["The formation energy is relative to ω-Zr (lower in r²SCAN than its usual form) and α-rhombohedral B.", "The relaxed crystal is itself among the listed phases, one from OQMD.", "No lower state came from starting with parallel or opposed spins."]}, "run_times": {"relaxation_and_ground_state": ["The learned potential PET-MAD, first guess at the structure, which DFT may not use (10 atoms): 12 s on 4 vCPUs (AMD EPYC).", "r²SCAN single point, 10 runs (10 atoms): from 6 s (280 k-points, light settings) to 17 s (768 k-points) on 4 vCPUs (AMD EPYC), summing to 1.8 min.", "r²SCAN single point, 4 runs (20 atoms, spin-polarised, light settings): from 11 s to 15 s (both of those: 144 k-points) on 16 vCPUs (AMD EPYC), summing to 52 s.", "r²SCAN relaxation (10 atoms, 336 k-points, 8 steps): 9 s on 16 vCPUs (AMD EPYC).", "r²SCAN single point with band energies (10 atoms, 384 k-points, bands at 333 k-points): 8 s on 16 vCPUs (AMD EPYC).", "Together these used 26 vCPU-minutes."]}}